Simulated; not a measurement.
{"formula": "Li4TcO4", "space_group": "P-1", "property": "band gap", "method": {"name": "HSE06, without phonons or spin–orbit coupling", "program": "dft", "known_error": "In our one test on a magnet of a 4d or 5d metal HSE06's gap was about 2 eV wider than the measured one, and in 44 magnetic insulators of 3d metals it missed by 0.7 eV on average."}, "notes": ["Whether the gap is direct is judged in the zone of the magnetic cell, which is twice as large as the crystal's primitive cell and folds its bands.", "Excitations within a partly filled d shell can absorb light far below this gap.", "The remaining notes are on the crystal's structure and ground state.", "r²SCAN can choose the wrong magnetic order, or give one to a crystal that really has none."], "values": {"band_gap_eV": 3.21, "gap_type": "indirect, but nearly direct", "least_direct_gap_eV": 3.22}, "structure": {"cell": {"a": 5.249, "b": 5.707, "c": 6.243, "alpha": 76.81, "beta": 77.63, "gamma": 72.87}, "sites": [["Li", "2i", 0.0879, 0.1583, 0.3102], ["Li", "2i", 0.1096, 0.6514, 0.3167], ["Li", "2i", 0.3872, 0.931, 0.8976], ["Li", "2i", 0.3957, 0.4319, 0.8835], ["Tc", "2i", 0.4985, 0.2254, 0.4997], ["O", "2i", 0.2028, 0.0461, 0.6314], ["O", "2i", 0.2419, 0.5431, 0.6103], ["O", "2i", 0.3615, 0.3555, 0.2058], ["O", "2i", 0.3664, 0.8647, 0.2093]], "relaxed_in": "r²SCAN", "starting_structure": "a calculated one from the Alexandria database"}, "ground_state": {"method": "r²SCAN", "program": "dft", "energy_above_hull_meV_per_atom": 22, "band_gap_eV": 1.82, "magnetic_order": "antiferromagnetic"}, "notes_on_the_results": {"notes": ["The remaining notes are on the crystal's structure and ground state.", "The crystal's relaxation began in space group C2/m with 9 atoms in the primitive cell, and didn't keep that symmetry."]}, "run_times": {"this_property": ["HSE06 single point with band energies (36 atoms, 24 k-points, bands at 7 k-points, spin-polarised): 37 s on 16 vCPUs (AMD EPYC)."]}}